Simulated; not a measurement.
{"subject": "Diffusion of one Ni adatom on Au(111) under 3% of biaxial tension", "series": ["Adatoms on Au(111) under 3% of biaxial tension, in which the adatom changes", "Ni adatoms on Au(111), under strain, in which the biaxial strain changes"], "substrate": "The cell has Au₆₄ and one adatom, in 11.95 × 11.95 Å at 60°, and is 22.6 Å high. It was cut from the fcc crystal (a = 4.101 Å in r²SCAN+rVV10), with close-packed rows along x, and its lowest 32 atoms are held. The clean slab was relaxed in each semilocal method, also from one random shake, which found nothing lower by over 0.02 eV. No other reconstruction was tried, whatever the real face does.", "method": {"r²SCAN+rVV10": "Plane-wave PAW in the DFT code, with a cutoff of 510 eV (the middle of a smooth one), 3 × 3 k-points centred on Γ, Gaussian smearing of 0.15 eV extrapolated to zero, and a dipole correction. Spin is collinear, with a free moment. Each site and saddle is converged to 0.03 eV/Å on DFT's own forces, and each saddle's DFT curvature along its path is negative or nearly zero, unless a doubt says otherwise. Forces had an SCF tolerance of 1e-6 eV an atom, which is looser than the default. Each energy had the default, and the program's search for lower electronic states.", "PBEsol": "Converged in the same way at its own lattice constant (-0.4%), with a cutoff of 420 eV. Its points began at r²SCAN+rVV10's, and it had no search of its own for other sites or paths.", "RPBE": "Converged in the same way at its own lattice constant (+2.4%), with a cutoff of 420 eV. Its points began at r²SCAN+rVV10's, and it had no search of its own for other sites or paths.", "search": "The learned potential PET-OMat-S v1.0.0, corrected to this case's 21 r²SCAN+rVV10 points, proposed the structures. From 6 unlike places it found 2 sites and traced 2 paths between sites, and 4 exchanges with one surface atom, of which DFT followed the lowest if it came within about 0.6 eV of the hops. Every energy here is DFT's, but which sites a saddle joins, and the stability of each point in other directions, rest on that corrected potential.", "left_out": "The energies have no zero-point or thermal part, and no spin–orbit coupling. The cell is neutral, and the surface has no defects but those named."}, "known_errors": ["No measurement on a strained, capped, alloyed or partly covered metal was compared. Against 87 measured barriers on flat faces, mostly of metals, r²SCAN+rVV10's median error is 26% (0.08 eV), more often too high than too low, which misses our mark of 20%. Between cases that share an adatom or a substrate and differ by over 0.1 eV, it has the right order in 169 of 186 pairs, with a mean error of 47% of the mean difference. The measurements have errors too, and those of different laboratories sometimes differ severalfold. On the 67 that all three have, the median errors are 25% in r²SCAN+rVV10, 26% in PBEsol and 19% in RPBE.", "Against 26 measured adsorption energies of metal atoms, nearly all on metals, r²SCAN+rVV10's median error is 26% (0.53 eV; always guessing the measured median gives 15%), and it binds too strongly in 21. That misses our mark of 10%.", "A harder search from other starts, begun on another potential, was made for 24 random cases of this sort. It changed none of 31 barriers by over 0.03 eV, and 2 more had a value in only one of the searches. Rearranged structures are only met by chance, and it met one over 0.1 eV below the usual search's lowest in 1 of those cases. In one its lowest site was 1.6 eV (20%) higher.", "In 15 random cases on flat metals, two more layers with a finer k-mesh and more vacuum changed barriers by a mean of 0.01 eV (2% of their mean size) and at most 0.03 eV, and adsorption energies by a mean of 0.04 eV (1% or less of their mean size) and at most 0.14 eV. In 1 case the larger cell gave no barrier. In one more the two cells' lowest sites were unlike structures, 2.8 eV apart.", "In 11 random cases on flat metals, a wider cell changed barriers by a mean of 0.01 eV (3% of their mean size) and at most 0.07 eV, and adsorption energies by a mean of 0.04 eV (1% of their mean size) and at most 0.11 eV. In one more the two cells' lowest sites were unlike structures, 1.1 eV apart."], "meanings": "An adsorption energy is from the clean slab and the free atom, and is negative where the atom binds. A barrier for hopping is the highest saddle on the lowest route that was found from the adatom's lowest site to a copy of it, less that site's energy. A structure counts as rearranged, and not as a site, if an atom of the slab has left its place, or if the adatom lies over 2 Å below where it would touch the slab from above (by covalent radii). In an exchange the adatom takes a surface atom's place, and that atom becomes the adatom. Its barrier also counts from the lowest site.", "energies_eV": {"barrier for hopping, in the easiest direction": {"r²SCAN+rVV10": 0.113, "PBEsol": 0.171, "RPBE": 0.11}, "barrier for exchange with a surface atom": {"r²SCAN+rVV10": 0.299, "PBEsol": 0.263}, "adsorption energy": {"r²SCAN+rVV10": -3.221, "PBEsol": -3.704, "RPBE": -2.678}}, "not_found": ["The barrier for exchange with a surface atom isn't given in RPBE, as it begins at a second site, and the way to there is higher than its saddle."], "agreement_between_methods": ["The barrier for hopping spans 0.061 eV among these 3 methods, or 46% of their mean size.", "The adsorption energy spans 1.026 eV among these 3 methods, or 32% of their mean size.", "Of the easiest hop and exchange, the easiest hop is lower in r²SCAN+rVV10 and PBEsol.", "They agree on the sign of each energy that more than one of them gives."], "rates_per_second": {"about": "At 25, 100, 250 and 400 °C, for crossing one copy of that saddle from the site that its barrier counts from, by transition-state theory with no tunnelling or recrossing. Every method takes r²SCAN+rVV10's prefactors, which treat the adatom alone, on a held slab, as a quantum harmonic oscillator. The prefactors haven't been checked against measurements, and an error of 0.1 eV in a barrier changes a rate 49-fold at 25 °C and 5.6-fold at 400 °C.", "hopping, in the easiest direction": {"prefactor": "3.9e12, 3.9e12, 3.9e12, 3.9e12 (from vibrations of 4.8, 4.8 and 5.3 THz at the site, and 5.3 and 5.8 THz across the saddle)", "note": "The barrier is under 3 kT from 250 °C in r²SCAN+rVV10 and RPBE, and from 400 °C in PBEsol. The motion is then no longer by separate hops, and the rate is only a scale.", "r²SCAN+rVV10": "4.8e10, 1.2e11, 3.2e11, 5.6e11", "PBEsol": "5.1e9, 1.9e10, 8.8e10, 2.0e11", "RPBE": "5.4e10, 1.3e11, 3.4e11, 5.9e11", "fastest_over_slowest": "11, 6.7, 3.9, 2.9"}, "exchange with a surface atom": {"prefactor": "3.9e12, 3.9e12, 3.9e12, 3.9e12 (assumed to be that for hopping in the easiest direction, so these rates may be tenfold off or more)", "r²SCAN+rVV10": "3.5e7, 3.6e8, 5.1e9, 2.3e10", "PBEsol": "1.4e8, 1.1e9, 1.1e10, 4.2e10", "fastest_over_slowest": "4.1, 3.1, 2.2, 1.9"}}, "routes_in_r²SCAN+rVV10": {"barrier for hopping, in the easiest direction": "Routes of this height span the whole plane. On the corrected potential one of them has 2 moves, of 1.7 and 1.7 Å, and advances by (-3.0, 0.0) Å.", "barrier for exchange with a surface atom": "On the corrected potential the Au atom that is pushed out ends 3.1 Å from where the adatom was."}, "sites_and_saddles_in_r²SCAN+rVV10": {"lowest site": {"place": "an fcc hollow (above no atom of the second layer)", "nearest_neighbours_A": "3 Au at 2.46", "height_over_the_clean_slab's_outermost_atom_A": 1.53, "most_displaced_atom_of_the_slab": "Au, by 0.26 Å", "adatom's_Bader_charge_e": 0.4, "adatom's_Hirshfeld_moment_muB": 1.11, "cell's_moment_muB": 0.88, "change_in_the_work_function_eV": -0.24, "atoms_around_the_adatom_A": "Ni 0.00 0.00 0.00; Au 0.00 1.98 -1.46; Au 1.71 -0.99 -1.46; Au -1.71 -0.99 -1.46; Au 2.96 1.71 -1.53; Au -2.96 1.71 -1.53; Au 0.00 -3.42 -1.53; Au 1.46 0.84 -3.77; Au 0.00 -1.68 -3.77; Au -1.46 0.84 -3.77"}, "saddle of the hop": {"energy_over_the_lowest_site_eV": 0.113, "place": "a bridge", "nearest_neighbours_A": "2 Au at 2.43, 1 Au at 2.66, 1 Au at 2.86", "height_over_the_clean_slab's_outermost_atom_A": 1.56, "most_displaced_atom_of_the_slab": "Au, by 0.38 Å", "adatom's_Bader_charge_e": 0.4, "adatom's_Hirshfeld_moment_muB": 1.11, "cell's_moment_muB": 1.04, "change_in_the_work_function_eV": -0.24, "adatom's_rough_share_of_the_motion_along_the_path": 0.72, "atoms_around_the_adatom_A": "Ni 0.00 0.00 0.00; Au -1.87 0.19 -1.54; Au 1.87 0.20 -1.54; Au -0.01 -2.24 -1.43; Au 0.00 2.47 -1.43; Au 0.00 -0.65 -3.79"}, "saddle of the exchange": {"energy_over_the_lowest_site_eV": 0.299, "nearest_neighbours_A": "1 Au at 2.35, 2 Au at 2.39, 1 Au at 2.61", "height_over_the_clean_slab's_outermost_atom_A": 0.48, "most_displaced_atom_of_the_slab": "Au, by 0.96 Å, with its neighbours 1 Ni at 2.35, 2 Au at 2.60, 2 Au at 2.89 Å", "adatom's_Bader_charge_e": 0.42, "adatom's_Hirshfeld_moment_muB": 0.87, "cell's_moment_muB": 0.72, "change_in_the_work_function_eV": 0.04, "adatom's_rough_share_of_the_motion_along_the_path": 0.27, "atoms_around_the_adatom_A": "Ni 0.00 0.00 0.00; Au 0.01 -2.35 -0.04; Au -1.92 1.36 -0.42; Au 1.92 1.36 -0.42; Au 0.00 0.24 -2.60; Au -2.69 -1.38 -0.40; Au 2.70 -1.38 -0.40; Au 0.00 3.62 -0.48; Au -1.43 -2.34 -2.73; Au 1.44 -2.33 -2.73; Au -2.98 0.20 -2.77; Au 2.98 0.20 -2.77"}, "end of the exchange": {"nearest_neighbours_A": "1 Au at 2.45, 1 Au at 2.53, 4 Au at 2.71, 1 Au at 2.88, 1 Au at 2.89", "height_over_the_clean_slab's_outermost_atom_A": -0.25, "most_displaced_atom_of_the_slab": "Au, by 2.06 Å, with its neighbours 1 Ni at 2.45, 2 Au at 2.68 Å", "place": "in the place of the atom that it pushed out", "adatom's_Bader_charge_e": 0.45, "adatom's_Hirshfeld_moment_muB": 0.82, "cell's_moment_muB": 0.8, "change_in_the_work_function_eV": -0.04, "atoms_around_the_adatom_A": "Ni 0.00 0.00 0.00; Au 0.00 -1.64 1.81; Au 0.00 1.44 -2.08; Au 1.43 -1.18 -1.98; Au 1.48 2.26 0.25; Au -1.43 -1.18 -1.98; Au -1.48 2.26 0.25; Au -2.86 -0.30 0.26; Au 2.86 -0.29 0.26; Au 1.69 -3.05 0.29; Au -1.69 -3.05 0.29; Au -2.98 1.40 -2.04; Au 2.98 1.40 -2.04"}, "other site 1": {"energy_over_the_lowest_site_eV": 0.062, "place": "an hcp hollow (above an atom of the second layer)", "nearest_neighbours_A": "3 Au at 2.46", "height_over_the_clean_slab's_outermost_atom_A": 1.49, "most_displaced_atom_of_the_slab": "Au, by 0.29 Å", "adatom's_Bader_charge_e": 0.39, "adatom's_Hirshfeld_moment_muB": 1.11, "cell's_moment_muB": 1.02, "change_in_the_work_function_eV": -0.22, "atoms_around_the_adatom_A": "Ni 0.00 0.00 0.00; Au -0.01 -2.00 -1.43; Au -1.74 1.00 -1.43; Au 1.72 1.00 -1.45; Au 0.00 0.00 -3.66; Au 2.99 -1.72 -1.48; Au -2.99 -1.72 -1.48; Au 0.01 3.45 -1.48"}}, "clean_surface": {"work_function_eV": {"r²SCAN+rVV10": 5.1, "PBEsol": 5.15, "RPBE": 4.85}, "top_layer's_d_band_centre_from_the_Fermi_level_eV": {"r²SCAN+rVV10": {"Au": -3.59}}}, "free_atom": {"moment_muB": {"r²SCAN+rVV10": 2.0, "PBEsol": 2.0, "RPBE": 2.0}}, "notes_on_the_results": {"doubts": ["The methods give the adatom unlike spins at its lowest site, with 1.1 μB in r²SCAN+rVV10, 0.1 μB in PBEsol and 0.6 μB in RPBE."]}, "run_times": ["r²SCAN+rVV10 relaxation of a bulk metal in the DFT code (1 atoms): 8 s on 8 vCPUs (AMD EPYC).", "r²SCAN+rVV10 relaxation of a clean slab (64 atoms): 360 s on 16 vCPUs (AMD EPYC).", "search for sites and paths on the learned potential PET-OMat-S v1.0.0 (65 atoms): 107 s on 8 vCPUs (AMD EPYC).", "r²SCAN+rVV10 single points that steer the search in the DFT code, 5 runs (65 atoms): 15 to 47 s each on one H100.", "search for sites and paths on the learned potential PET-OMat-S v1.0.0, corrected to the DFT points so far, 3 runs (65 atoms): 176 to 239 s each on 8 vCPUs (AMD EPYC).", "r²SCAN+rVV10 points that settle a minimum, and its search for lower states, in the DFT code, 3 runs (65 atoms): 38 to 88 s each on one H100.", "r²SCAN+rVV10 points that settle a saddle, and its search for lower states, in the DFT code, 2 runs (65 atoms): 62 to 162 s each on one H100.", "r²SCAN+rVV10 single point of a clean slab, with the search for lower states, in the DFT code (64 atoms): 27 s on one H100.", "r²SCAN+rVV10 states of a free atom in the DFT code (1 atoms): 150 s on 8 vCPUs (AMD EPYC).", "r²SCAN+rVV10 single points for the adatom's vibrations in the DFT code, 2 runs (65 atoms): 64 to 112 s each on one H100.", "PBEsol relaxation of a bulk metal in the DFT code (1 atoms): 7 s on 8 vCPUs (AMD EPYC).", "PBEsol relaxation of a clean slab, 2 runs (64 atoms): 19 to 255 s each on 16 vCPUs (AMD EPYC).", "PBEsol single point of a clean slab, with the search for lower states, in the DFT code (64 atoms): 622 s on 16 vCPUs (Intel Xeon).", "PBEsol states of a free atom in the DFT code (1 atoms): 58 s on 8 vCPUs (AMD EPYC).", "PBEsol points that settle a minimum, and its search for lower states, in the DFT code, 2 runs (65 atoms): 32 to 46 s each on one H100.", "PBEsol points that settle a saddle, and its search for lower states, in the DFT code, 2 runs (65 atoms): 38 to 39 s each on one H100.", "RPBE relaxation of a bulk metal in the DFT code (1 atoms): 7 s on 8 vCPUs (AMD EPYC).", "RPBE relaxation of a clean slab, 2 runs (64 atoms): 25 to 444 s each on 16 vCPUs (AMD EPYC, Intel Xeon).", "RPBE single point of a clean slab, with the search for lower states, in the DFT code (64 atoms): 649 s on 16 vCPUs (Intel Xeon).", "RPBE states of a free atom in the DFT code (1 atoms): 18 s on 8 vCPUs (AMD EPYC).", "RPBE points that settle a minimum, and its search for lower states, in the DFT code, 2 runs (65 atoms): 31 to 40 s each on one H100.", "RPBE points that settle a saddle, and its search for lower states, in the DFT code, 2 runs (65 atoms): 43 to 57 s each on one H100."]}